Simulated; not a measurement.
{"formula": "VCrB", "space_group": "Pnma", "property": "optical response and colour of a metal", "method": {"name": "r²SCAN", "program": "dft", "known_error": "In our tests on 21 metals, its reflectance near 633 nm missed the measured one by 4 percentage points in the median, but by 19 to 28 in copper, TiN and AuAl₂, and in an earlier test by 38 in VN."}, "notes": ["The spectrum is that of independent particles, without local fields or spin–orbit coupling. The free electrons' damping isn't calculated, but taken as 0.1 eV. The transitions between bands are smeared by 0.1 eV, and their lifetimes, which would smooth peaks and dips, are left out.", "A reflectance is a flat surface's at normal incidence, and the colour is that of its mirror reflection in daylight. They and ε are means over polarisations. The film is free-standing and has that mean ε, and the sunlight is AM1.5G. The sphere is far smaller than the wavelength, and a value for a range is a mean over photon energy. The dip is the lowest clear local minimum from 390 to 750 nm, and its place is only rough.", "The lowest plasmon is taken as the first energy at which ε₁ rises through zero with an ε₂ under 2, or under 5 if that zero is sharp. The strongest peak of energy loss can lie far higher. Over 8 eV ε₁ often grazes zero, so the plasmon can be many eV wide, and another zero could have counted. Its energy hasn't been tested against measurement.", "The remaining notes are on the crystal's structure and ground state.", "r²SCAN puts the magnetic metals Cr, Fe and Co too low in energy beside many of their compounds, so one that has been made can seem unstable, most of all where that element is among its competing phases."], "structure": {"cell": {"a": 5.732, "b": 2.963, "c": 6.965}, "sites": [["V", "4c", 0.0374, 0.25, 0.1697], ["Cr", "4c", 0.1397, 0.25, 0.5593], ["B", "4c", 0.2571, 0.25, 0.8587]], "relaxed_in": "r²SCAN", "starting_structure": "a calculated one from the Open Quantum Materials Database"}, "values": {"unscreened_plasma_energy_of_free_electrons_eV": 3.39, "least_unscreened_plasma_energy_over_polarisations_eV": 2.93, "polarisation_of_plasmon_and_onset": "along a", "lowest_plasmon_eV": 23.7, "interband_onset_eV": null, "reflectance_percent": {"450 nm": 54, "550 nm": 54, "633 nm": 57, "650 nm": 58}, "permittivity_at_633_nm": {"ε1": 4.3, "ε2": 28}, "dip_in_reflectance": {"wavelength_nm": 500, "reflectance_percent": 54}, "interband_ε2": {"0.5 eV": 78, "0.75 eV": 51, "1 eV": 40, "1.25 eV": 33, "1.5 eV": 32, "2 eV": 28, "3 eV": 26, "5 eV": 11}, "colour_CIELAB": {"L*": 79, "a*": 2, "b*": 0, "C*": 2}, "sunlight_absorbed_by_an_opaque_piece_percent": 41, "daylight_through_a_10_nm_film_percent": 17, "width_of_hyperbolic_range_eV": 0.0, "absorption_of_a_small_sphere_in_water_um2_per_um3": {"400 to 700 nm": 9.3, "700 to 1350 nm": 3.8}, "mean_interband_ε2_from_800_to_2500_nm": 44}, "ground_state": {"method": "r²SCAN", "program": "dft", "energy_above_hull_meV_per_atom": 117, "magnetic_order": "none"}, "notes_on_the_results": {"notes": ["The free electrons' plasma energy is 3.39 eV (3.6 along a, 2.9 along b and 3.6 along c). The plasmon is given for light polarised along a, where the crystal conducts best. That polarisation's ε₁ first rises through zero at 1.36 eV, but with an ε₂ of 32 that is too damped to count as a plasmon. The lowest zero that is sharp, or has little loss, is the plasmon at 23.70 eV.", "For light polarised along a, the ε₂ of the transitions between bands is already over 1 at 0.3 eV, the lowest energy that is looked at, so no onset is given. A clear window, in which it stays under 1 just above the plasmon, is looked for only where the plasmon lies under 5 eV.", "The absorption of a small sphere of it in water has no strong, clear peak between 0.5 and 5 eV, but rises to 49 μm² per μm³ by 5 eV. The sphere's plasmon needs ε₁ near −3.5 and a small ε₂.", "From 0.70 eV to 1.36 eV, ε₁ is negative for one polarisation and positive for another, and that is the widest of several such stretches. But to count as hyperbolic it has to be larger in size than ε₂ in both, and no such range is 0.05 eV wide. Within that stretch it comes nearest at 0.84 eV, where ε is −9.9 + 53i along a, 7.1 + 43i along b and 0.47 + 50i along c.", "The remaining notes are on the crystal's structure and ground state.", "Another structure of this formula, one from Alexandria in space group Cmcm, lies 36 meV per atom below the crystal."]}, "run_times": {"this_property": ["r²SCAN single point with independent-particle optics (12 atoms, 540 k-points, 270-point k-mesh for the optics, 144 bands, k·p interpolation between the k-points): 99 s on 4 vCPUs (AMD EPYC)."]}}